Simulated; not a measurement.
{"formula": "SnBiP2", "space_group": "R-3m", "property": "Mössbauer parameters", "of": {"nucleus": "119Sn"}, "method": {"name": "r²SCAN", "program": "dft", "known_error": "In our tests its isomer shifts missed 27 measured ones by 0.12 mm/s on average, and its splittings were typically a quarter off, and too large for tin(II)."}, "notes": ["The parameters are for atoms at rest. Velocities are for the γ ray of 23.87 keV. The splitting has the sign of eQVzz, for the excited level's tabulated quadrupole moment Q of −132 mb (Stone, IAEA, INDC(NDS)-0833, 2021).", "The isomer shift is against CaSnO₃ or SnO₂, from the density at the nucleus by a straight line that is fitted to the measured shifts of 27 sites. How well it ranks similar crystals hasn't been tested.", "Spin–orbit coupling is left out, which can move the gradients at and beside Sn and Bi. In our tests it moved some heavy elements' by next to nothing, and Bi's in Bi₂Se₃ by over half."], "structure": {"cell": {"a": 4.01, "c": 19.765}, "sites": [["Sn", "3a", 0, 0, 0], ["Bi", "3b", 0, 0, 0.5], ["P", "6c", 0, 0, 0.255]], "relaxed_in": "r²SCAN", "starting_structure": "a calculated one from the Alexandria database"}, "values": {"sites": {"Sn": {"isomer_shift_mm_per_s": 2.38, "quadrupole_splitting_mm_per_s": -0.07, "Vzz_1e21_V_per_m2": 0.89, "asymmetry": 0, "Vzz_axis": "along c"}}}, "ground_state": {"method": "r²SCAN", "program": "dft", "energy_above_hull_meV_per_atom": 111, "magnetic_order": "none"}, "notes_on_the_results": {"notes": ["At Sn, a coarser mesh of k-points changes the quadrupole splitting by 0.01 mm/s.", "By Löwdin's projections, Sn's valence shell holds 1.52 s and 2.09 p electrons, of which the p orbital along the axis of Vzz holds 0.70 electrons, and the two across it 0.69 each on average. These counts move charge from anions to cations, so they compare only between sites with like neighbours, and to about 0.03 electron. In our tests an imbalance of under 0.2 electron followed the gradient poorly. In a few test crystals an s electron was worth about +3.6 mm/s of shift, and a p electron −0.4.", "The remaining notes are on the crystal's structure and ground state.", "Spin–orbit coupling takes the ground state's density of states at the Fermi level from 0.41 to 0.52 per eV per atom."]}, "run_times": {"this_property": ["r²SCAN single point with electric field gradients (4 atoms, 10,976 k-points): 17 s on 16 vCPUs (Intel Xeon).", "r²SCAN single point with electric field gradients (4 atoms, 4,000 k-points): 16 s on 4 vCPUs (AMD EPYC).", "r²SCAN single point (4 atoms, 2,704 k-points): 16 s on 4 vCPUs (AMD EPYC).", "Together these used 6.7 vCPU-minutes."]}}